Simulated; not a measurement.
{"material": "amorphous SiO₂/largely crystalline HfO₂ with an oxide layer of 75% Ba and 25% La", "family": "dipole layers between amorphous silica and largely crystalline hafnia", "design": {"dopant": "Ba", "codopant": "La", "share": 25}, "added_cations_1e14_per_cm2": {"Ba": 5.44, "La": 1.81}, "method": "Learned potentials made this structure. NEP89 quenched the two films, and PET-MAD relaxed them, and then, with every mass set to 25 u, melted the middle of the stack at 5000 K, held it at 3200 K for 4.5 ps, cooled it to 1400 K in 9 ps and then to 100 K, and relaxed it. r²SCAN at 500 eV (PAW, Γ point, dipole correction) then relaxed it for up to 12 steps, towards 0.12 eV/Å. Atoms tagged 0 stayed where the potentials put them, and those tagged 2 moved as one body. The undoped stacks' and crystalline oxides' values were calculated beforehand in the DFT code, with the same PAW files. A threshold shift is the vacuum step of a blank, which is the same stack with a layer of HfO₂, less this stack's.", "check_against_measurements": "This method missed its check: for six elements, differences between mean shifts were 0.32 V off, where 0.25 was allowed and predicting no change gives 0.44. That supports a large change's direction, and not its size. The other quantities are unchecked. No measured shift was compared for Ba.", "limits": "There is no silicon channel, gate metal or fixed charge, and the layer was put at the interface by hand. The potentials have no explicit long-range electrostatics. PET-MAD's energies favour large dipoles more than r²SCAN's do, so it probably exaggerates differences between layers. The slab's free faces can set its gap. The melt's height is fixed by an assumed volume for each oxide, which the added thickness mostly repeats.", "note": "This is one small glass. Its step scatters from glass to glass by 0.6 to 1.2 V, depending on the layer, so only the mean of many is a prediction. A state's shares are as the DFT code divides it among the atoms, and another division would give other shares.", "zero_of_the_shifts": "The blank only adds HfO₂ to HfO₂, which should shift nothing, yet its vacuum step lies 0.26 ± 0.05 V from that of the stack with no layer, for an unknown cause. So the zero of these shifts is unsure by about that much, and those from the blank were mostly more negative than the measured ones.", "threshold_shift_of_all_cells_V": {"mean": -1.266, "standard_error": 0.076, "cells": 128, "mean_from_the_stack_with_no_layer": -1.001}, "r2SCAN": {"vacuum_step_hafnia_less_silica_eV": -1.341, "slab_gap_eV": 3.879, "highest_filled_state_shares": {"Si": 0.01, "O": 0.9, "Hf": 0.01, "Ba": 0.04, "La": 0.03}, "lowest_empty_state_shares": {"Si": 0.0, "O": 0.4, "Hf": 0.6, "Ba": 0.0, "La": 0.0}, "threshold_shift_V": -0.264, "largest_force_left_eV_per_angstrom": 0.093, "dopants": {"Ba": {"effective_coordination_number": 5.37, "oxygen_bond_angstrom": 2.675, "share_of_its_oxygens_on_Si": 0.64, "share_of_its_oxygens_on_Hf": 0.48}, "La": {"effective_coordination_number": 5.09, "oxygen_bond_angstrom": 2.387, "share_of_its_oxygens_on_Si": 0.45, "share_of_its_oxygens_on_Hf": 0.55}}, "Si_O_Si_bridges": 41, "oxygens_on_one_Si": 14, "O_O_bonds": 0}, "structure_from_the_learned_potentials": {"cell_angstrom": [10.5, 10.5, 30.0], "elements": "Si Si O O Si O O Si O Si Si Si O O O O Si Si O O O O Si O O O O O Si O Si O O O O O Si O Si O Si O O O O O O O O O Si O Si Si Si Si O Si O O O O O Si Si O O O O O O Si O Hf O Hf O O O O O O O O O Hf O Hf Hf O O O O O O Hf Hf O Hf Hf O O O O O O Hf Hf O Hf Hf Hf O O Hf O Hf O O Hf O Hf O O Hf Hf O Hf O O O O O O Hf O O O O Hf O Hf O O O Ba La Ba O Ba O O O Ba O O O O Ba Ba La", "tags": "01100001000110100010110101011010010101101011100000010111000111101101010122212111112121121221121211112112222111212221222222221211222111221122111111111111111111111", "positions_angstrom": [[4.136, 7.156, 6.463], [6.977, 9.238, 11.661], [7.57, 2.532, 11.213], [8.192, 3.64, 8.782], [0.783, 10.255, 6.115], [3.46, 0.611, 9.148], [5.888, 6.121, 8.682], [2.733, 6.109, 14.092], [10.328, 5.417, 8.06], [1.398, 2.364, 6.609], [1.23, 7.497, 6.034], [8.474, 9.625, 17.085], [5.82, 1.763, 13.023], [1.045, 3.868, 6.185], [2.542, 2.827, 10.079], [9.166, 0.664, 8.98], [3.33, 0.616, 7.54], [4.938, 7.411, 9.079], [3.778, 4.938, 14.312], [4.761, 0.127, 7.001], [0.261, 3.147, 14.694], [7.026, 7.651, 11.042], [5.347, 4.935, 7.66], [2.959, 0.782, 11.758], [4.253, 4.158, 8.569], [4.877, 8.748, 19.043], [7.31, 9.97, 7.216], [1.538, 6.304, 9.898], [9.864, 8.362, 11.432], [4.71, 5.647, 6.344], [8.435, 3.595, 10.369], [0.608, 2.029, 7.99], [0.932, 1.259, 5.48], [0.956, 0.802, 10.203], [3.703, 7.352, 8.022], [3.692, 4.898, 10.978], [5.804, 9.42, 7.285], [5.112, 2.585, 10.559], [7.825, 6.418, 11.876], [8.168, 1.87, 6.835], [10.373, 1.661, 9.371], [9.794, 10.191, 6.712], [5.996, 9.085, 12.946], [6.403, 0.131, 10.929], [2.446, 6.561, 12.467], [0.265, 6.257, 5.591], [1.03, 7.616, 7.664], [5.348, 8.243, 6.217], [2.071, 10.156, 7.134], [5.714, 8.797, 8.788], [7.937, 3.423, 7.208], [9.944, 2.879, 10.388], [8.584, 0.428, 7.459], [2.542, 1.223, 10.313], [3.964, 3.606, 10.057], [2.828, 6.278, 10.9], [6.418, 3.913, 7.031], [10.377, 4.962, 6.498], [2.784, 7.264, 5.607], [4.038, 7.384, 10.486], [0.696, 8.991, 12.054], [3.238, 7.576, 14.63], [8.638, 9.503, 11.674], [0.256, 6.779, 8.829], [6.169, 1.682, 11.486], [8.152, 8.914, 18.537], [2.973, 2.084, 6.91], [9.899, 7.761, 9.814], [0.846, 8.879, 5.264], [8.225, 5.086, 10.95], [8.918, 4.305, 6.253], [0.36, 4.51, 15.559], [3.579, 0.294, 24.672], [10.198, 7.292, 23.208], [6.065, 2.042, 22.908], [8.557, 5.657, 20.685], [6.062, 5.541, 22.915], [9.342, 5.184, 15.831], [7.248, 2.47, 19.312], [4.626, 3.768, 20.982], [9.577, 5.649, 18.926], [6.179, 3.562, 16.924], [0.813, 9.04, 22.916], [2.328, 0.097, 20.241], [0.811, 5.542, 22.921], [0.684, 7.144, 19.341], [4.506, 2.129, 18.869], [2.286, 2.043, 24.3], [8.891, 6.617, 17.123], [8.827, 3.791, 24.677], [8.788, 2.047, 22.712], [0.775, 3.973, 17.072], [0.24, 7.338, 17.421], [3.541, 2.049, 22.716], [10.008, 0.372, 21.108], [10.198, 3.792, 23.205], [3.303, 2.032, 20.514], [1.814, 5.475, 19.134], [0.735, 3.752, 19.198], [8.707, 1.897, 20.592], [6.063, 9.041, 22.913], [1.945, 2.206, 18.856], [9.71, 3.833, 20.934], [3.539, 9.04, 22.719], [3.576, 3.791, 24.674], [8.785, 5.541, 22.72], [2.284, 5.54, 24.305], [3.602, 9.06, 20.627], [4.545, 5.546, 18.943], [8.871, 9.118, 20.534], [2.284, 9.04, 24.303], [0.861, 0.367, 18.74], [8.827, 0.294, 24.667], [8.826, 7.292, 24.678], [7.534, 9.04, 24.301], [9.997, 7.198, 21.059], [10.202, 0.292, 23.2], [6.386, 3.79, 24.726], [3.536, 5.541, 22.718], [7.535, 2.043, 24.297], [3.576, 7.291, 24.673], [4.951, 0.292, 23.202], [6.388, 0.294, 24.726], [1.136, 3.79, 24.732], [3.317, 5.461, 20.58], [7.533, 5.54, 24.303], [9.928, 2.045, 18.968], [5.726, 3.765, 18.801], [1.138, 0.293, 24.726], [1.136, 7.294, 24.736], [6.385, 7.292, 24.729], [2.035, 10.418, 17.312], [0.122, 9.096, 19.438], [4.704, 0.337, 21.066], [4.948, 3.791, 23.201], [8.788, 9.038, 22.718], [7.515, 7.476, 20.586], [2.327, 7.502, 20.466], [0.814, 2.043, 22.913], [4.948, 7.29, 23.202], [9.832, 0.01, 17.105], [5.975, 7.01, 19.309], [7.221, 0.104, 16.776], [2.074, 3.714, 20.828], [9.288, 7.065, 12.254], [0.975, 8.799, 15.521], [3.36, 9.319, 12.808], [0.426, 1.177, 12.854], [1.295, 5.696, 14.855], [5.988, 3.894, 14.222], [6.897, 5.099, 19.867], [4.753, 7.156, 21.1], [7.574, 0.166, 20.537], [6.046, 7.629, 14.992], [6.91, 6.65, 17.532], [8.591, 8.358, 16.025], [2.291, 0.115, 14.281], [7.012, 6.001, 13.185], [2.716, 1.993, 16.106], [8.567, 2.462, 16.734], [6.02, 0.315, 18.849]]}, "structure_after_r2SCAN": {"cell_angstrom": [10.5, 10.5, 30.0], "elements": "Si Si O O Si O O Si O Si Si Si O O O O Si Si O O O O Si O O O O O Si O Si O O O O O Si O Si O Si O O O O O O O O O Si O Si Si Si Si O Si O O O O O Si Si O O O O O O Si O Hf O Hf O O O O O O O O O Hf O Hf Hf O O O O O O Hf Hf O Hf Hf O O O O O O Hf Hf O Hf Hf Hf O O Hf O Hf O O Hf O Hf O O Hf Hf O Hf O O O O O O Hf O O O O Hf O Hf O O O Ba La Ba O Ba O O O Ba O O O O Ba Ba La", "tags": "01100001000110100010110101011010010101101011100000010111000111101101010122212111112121121221121211112112222111212221222222221211222111221122111111111111111111111", "positions_angstrom": [[4.136, 7.156, 6.463], [7.027, 9.182, 11.631], [7.582, 2.462, 11.198], [8.192, 3.64, 8.782], [0.783, 10.255, 6.115], [3.46, 0.611, 9.148], [5.888, 6.121, 8.682], [2.869, 5.835, 13.96], [10.328, 5.417, 8.06], [1.398, 2.364, 6.609], [1.23, 7.497, 6.034], [8.614, 9.188, 16.772], [5.8, 1.628, 12.95], [1.045, 3.868, 6.185], [2.566, 2.803, 10.109], [9.166, 0.664, 8.98], [3.33, 0.616, 7.54], [4.938, 7.411, 9.079], [3.895, 4.642, 14.103], [4.761, 0.127, 7.001], [0.5, 2.748, 14.473], [7.051, 7.607, 10.999], [5.347, 4.935, 7.66], [2.978, 0.684, 11.733], [4.253, 4.158, 8.569], [5.083, 8.249, 18.716], [7.31, 9.97, 7.216], [1.546, 6.283, 9.867], [9.873, 8.254, 11.409], [4.71, 5.647, 6.344], [8.434, 3.549, 10.367], [0.608, 2.029, 7.99], [0.932, 1.259, 5.48], [0.964, 0.778, 10.183], [3.703, 7.352, 8.022], [3.767, 4.872, 10.933], [5.804, 9.42, 7.285], [5.154, 2.521, 10.489], [7.808, 6.371, 11.865], [8.168, 1.87, 6.835], [10.38, 1.652, 9.368], [9.794, 10.191, 6.712], [6.065, 9.033, 12.92], [6.452, 0.053, 10.864], [2.436, 6.395, 12.413], [0.265, 6.257, 5.591], [1.03, 7.616, 7.664], [5.348, 8.243, 6.217], [2.071, 10.156, 7.134], [5.714, 8.797, 8.788], [7.937, 3.423, 7.208], [9.948, 2.864, 10.382], [8.584, 0.428, 7.459], [2.548, 1.199, 10.323], [3.998, 3.559, 10.041], [2.839, 6.205, 10.853], [6.418, 3.913, 7.031], [10.377, 4.962, 6.498], [2.784, 7.264, 5.607], [4.029, 7.363, 10.479], [0.734, 8.818, 12.007], [3.393, 7.276, 14.53], [8.685, 9.429, 11.68], [0.256, 6.779, 8.829], [6.182, 1.595, 11.425], [8.272, 8.569, 18.258], [2.973, 2.084, 6.91], [9.866, 7.725, 9.791], [0.846, 8.879, 5.264], [8.166, 5.02, 10.967], [8.918, 4.305, 6.253], [0.56, 4.1, 15.339], [3.798, -0.215, 24.35], [10.418, 6.783, 22.886], [6.284, 1.534, 22.586], [8.77, 5.174, 20.369], [6.282, 5.032, 22.593], [9.493, 4.68, 15.54], [7.457, 1.969, 19.025], [4.847, 3.257, 20.661], [9.746, 5.186, 18.597], [6.387, 3.119, 16.679], [1.033, 8.531, 22.594], [2.533, -0.416, 19.923], [1.031, 5.034, 22.599], [0.881, 6.648, 18.993], [4.708, 1.616, 18.548], [2.505, 1.534, 23.978], [9.07, 6.135, 16.792], [9.047, 3.282, 24.355], [9.008, 1.538, 22.39], [0.954, 3.544, 16.841], [0.419, 6.838, 17.08], [3.761, 1.54, 22.394], [10.246, -0.12, 20.774], [10.418, 3.283, 22.883], [3.51, 1.515, 20.197], [2.002, 4.97, 18.859], [0.938, 3.248, 18.93], [8.93, 1.4, 20.291], [6.283, 8.532, 22.591], [2.141, 1.706, 18.569], [9.93, 3.341, 20.622], [3.759, 8.531, 22.397], [3.796, 3.283, 24.352], [9.005, 5.032, 22.398], [2.504, 5.032, 23.983], [3.805, 8.559, 20.3], [4.742, 5.043, 18.635], [9.075, 8.63, 20.218], [2.504, 8.532, 23.981], [1.04, -0.121, 18.442], [9.047, -0.214, 24.345], [9.045, 6.783, 24.356], [7.753, 8.531, 23.979], [10.224, 6.696, 20.741], [10.421, -0.217, 22.878], [6.606, 3.282, 24.404], [3.756, 5.032, 22.396], [7.755, 1.534, 23.975], [3.796, 6.782, 24.351], [5.171, -0.216, 22.88], [6.608, -0.215, 24.404], [1.356, 3.281, 24.41], [3.518, 4.967, 20.263], [7.753, 5.032, 23.981], [10.123, 1.556, 18.655], [5.928, 3.261, 18.549], [1.358, -0.216, 24.404], [1.355, 6.785, 24.414], [6.605, 6.784, 24.407], [2.199, 9.929, 17.028], [0.288, 8.591, 19.093], [4.914, -0.168, 20.744], [5.167, 3.283, 22.879], [9.007, 8.529, 22.396], [7.741, 6.986, 20.252], [2.539, 7.017, 20.101], [1.033, 1.535, 22.591], [5.168, 6.781, 22.88], [9.962, -0.417, 16.782], [6.174, 6.509, 19.013], [7.325, -0.395, 16.405], [2.298, 3.21, 20.538], [9.294, 6.964, 12.226], [1.064, 8.4, 15.203], [3.528, 9.163, 12.663], [0.435, 0.847, 12.801], [1.439, 5.347, 14.697], [6.167, 3.776, 14.11], [7.096, 4.614, 19.582], [4.96, 6.657, 20.786], [7.792, -0.31, 20.319], [6.052, 7.581, 15.023], [7.092, 6.21, 17.232], [8.76, 7.901, 15.756], [2.444, -0.214, 14.162], [6.992, 6.006, 13.177], [2.989, 1.593, 15.891], [8.746, 2.023, 16.463], [6.265, -0.184, 18.605]]}, "run_times": ["melt and quench of 2 cells with the learned potential PET-MAD, 64 runs (161 atoms): 2,527 to 5,559 s each on 4 vCPUs (AMD EPYC, Intel Xeon).", "r²SCAN relaxation, 128 runs (161 atoms): 138 to 1,475 s each on 16 vCPUs (AMD EPYC, Intel Xeon).", "HSE06 single point, 4 runs (161 atoms): 414 to 770 s each on 16 vCPUs (AMD EPYC, Intel Xeon)."]}